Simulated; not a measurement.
{"formula": "Pd2Cu3Au", "space_group": "Cmmm", "property": "Bader charges", "method": {"name": "r²SCAN, with Bader's analysis of the density", "program": "our DFT code", "known_error": "In our tests on over 100 crystals, our DFT code's and VASP's mean charges of an element differed by 0.01 e in the median, and by about 0.3 e at most, in perchlorates, where our DFT code's match a calculation with all the electrons."}, "notes": ["A Bader charge is not an oxidation state: in a salt it's usually smaller, and in an alloy it also counts how the atoms share the space.", "Our own script averages the atoms' charges, and gives any maximum of the density on a bond between two like atoms of a non-metal or metalloid to those atoms.", "Electrons between the atoms, as in an electride, count as an atom's unless the density has a maximum there.", "The values leave out spin–orbit coupling."], "structure": {"cell": {"a": 4.02, "b": 12.059, "c": 3.377}, "sites": [["Pd", "4i", 0, 0.333, 0], ["Cu", "2c", 0.5, 0, 0.5], ["Cu", "4j", 0, 0.1696, 0.5], ["Au", "2a", 0, 0, 0]], "relaxed_in": "r²SCAN", "starting_structure": "a calculated one from the Alexandria database"}, "values": {"mean_charges_e": {"Pd": -0.24, "Cu": 0.29, "Au": -0.4}, "mean_basin_volumes_Å3": {"Pd": 15.7, "Cu": 10.9, "Au": 17.7}}, "ground_state": {"method": "r²SCAN", "program": "our DFT code", "energy_above_hull_meV_per_atom": 6, "magnetic_order": "none"}, "run_times": {"this_property": ["Our DFT code, r²SCAN single point with Bader charges (6 atoms, 1,080 k-points): 26 s on 4 vCPUs (AMD EPYC)."]}}